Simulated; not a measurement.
{"formula": "Zr3Ru3SiP2", "space_group": "P-62m", "property": "optical response and colour of a metal", "method": {"name": "r²SCAN", "program": "dft", "known_error": "In our tests on 21 metals, its reflectance near 633 nm missed the measured one by 4 percentage points in the median, but by 19 to 28 in copper, TiN and AuAl₂, and in an earlier test by 38 in VN."}, "notes": ["The spectrum is that of independent particles, without local fields or spin–orbit coupling. The free electrons' damping isn't calculated, but taken as 0.1 eV. The transitions between bands are smeared by 0.1 eV, and their lifetimes, which would smooth peaks and dips, are left out.", "A reflectance is a flat surface's at normal incidence, and the colour is that of its mirror reflection in daylight. They and ε are means over polarisations. The film is free-standing and has that mean ε, and the sunlight is AM1.5G. The sphere is far smaller than the wavelength, and a value for a range is a mean over photon energy.", "The lowest plasmon is taken as the first energy at which ε₁ rises through zero with an ε₂ under 2, or under 5 if that zero is sharp. The strongest peak of energy loss can lie far higher. Over 8 eV ε₁ often grazes zero, so the plasmon can be many eV wide, and another zero could have counted. Its energy hasn't been tested against measurement."], "structure": {"cell": {"a": 6.481, "c": 3.813}, "sites": [["Zr", "3f", 0.4244, 0, 0], ["Ru", "3g", 0.7538, 0, 0.5], ["Si", "1a", 0, 0, 0], ["P", "2d", "1/3", "2/3", 0.5]], "relaxed_in": "r²SCAN", "starting_structure": "a calculated one, made by putting other elements into a structure from the Materials Project or the Crystallography Open Database and relaxing it with the learned potential PET-OMat"}, "values": {"unscreened_plasma_energy_of_free_electrons_eV": 3.41, "least_unscreened_plasma_energy_over_polarisations_eV": 2.57, "polarisation_of_plasmon_and_onset": "along c", "lowest_plasmon_eV": 20.83, "interband_onset_eV": null, "reflectance_percent": {"450 nm": 50, "550 nm": 54, "633 nm": 54, "650 nm": 53}, "permittivity_at_633_nm": {"ε1": 17, "ε2": 25}, "interband_ε2": {"0.5 eV": 36, "0.75 eV": 23, "1 eV": 18, "1.25 eV": 26, "1.5 eV": 22, "2 eV": 26, "3 eV": 21, "5 eV": 9.9}, "colour_CIELAB": {"L*": 78, "a*": 0, "b*": 3, "C*": 3}, "sunlight_absorbed_by_an_opaque_piece_percent": 47, "daylight_through_a_10_nm_film_percent": 17, "width_of_hyperbolic_range_eV": 0.0, "absorption_of_a_small_sphere_in_water_um2_per_um3": {"400 to 700 nm": 10, "700 to 1350 nm": 4.0}, "mean_interband_ε2_from_800_to_2500_nm": 24}, "ground_state": {"method": "r²SCAN", "program": "dft", "energy_above_hull_meV_per_atom": 0, "magnetic_order": "none"}, "notes_on_the_results": {"notes": ["The free electrons' plasma energy is 3.41 eV (2.6 across c and 4.7 along c). The plasmon is given for light polarised along c, where the crystal conducts best. That polarisation's ε₁ first rises through zero at 1.02 eV, but with an ε₂ of 16 that is too damped to count as a plasmon. The lowest zero that is sharp, or has little loss, is the plasmon at 20.83 eV.", "Up to 8 eV, the mean ε₂ of the transitions between bands has local peaks of 38 at 0.6 eV, 26 at 1.3 eV and 28 at 2.1 eV. For light polarised along c, the ε₂ of the transitions between bands is already over 1 at 0.3 eV, the lowest energy that is looked at, so no onset is given. A clear window, in which it stays under 1 just above the plasmon, is looked for only where the plasmon lies under 5 eV.", "At 633 nm, depending on the polarisation, it reflects 53% across c and 55% along c, a contrast of 2 points.", "The absorption of a small sphere of it in water has no strong, clear peak between 0.5 and 5 eV, but rises to 49 μm² per μm³ by 5 eV. The sphere's plasmon needs ε₁ near −3.5 and a small ε₂.", "From 3.45 eV to 4.55 eV, ε₁ is negative for one polarisation and positive for another, and that is the widest of several such stretches. But to count as hyperbolic it has to be larger in size than ε₂ in both, and no such range is 0.05 eV wide. Within that stretch it comes nearest at 4.12 eV, where ε is −2.4 + 13i across c and 2.5 + 10i along c."]}, "run_times": {"this_property": ["r²SCAN single point with independent-particle optics (9 atoms, 588 k-points, 73 empty bands): 21 min on 4 vCPUs (AMD EPYC)."]}}